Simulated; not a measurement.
{"formula": "Cs2PbCuF6", "space_group": "Fm-3m", "property": "refractive index and optical absorption", "method": {"name": "r²SCAN by independent particles, moved to HSE06's gap, without excitons, local fields, phonons or spin–orbit coupling", "program": "dft", "known_error": "We have no test on magnets, and in our tests on 54 other crystals with direct gaps over 1.2 eV, it missed the refractive index measured below the gap by 3% on average."}, "notes": ["The onsets share the error of HSE06's gap. In our tests on 44 magnetic insulators of 3d metals, HSE06 missed the measured gap, mostly an edge of absorption, by 0.7 eV on average, and was usually too wide.", "The remaining notes are on the crystal's structure and ground state.", "r²SCAN can choose the wrong magnetic order, or give one to a crystal that really has none."], "caution": "Some of these results are doubtful; see the notes after them.", "values": {"refractive_index_at_long_wavelengths": 1.65, "electronic_permittivity": 2.72, "refractive_index_at_589_nm": 1.68, "abbe_number": 26, "onset_of_direct_absorption_at_1_per_μm_eV": 3.39, "onset_above_band_gap_eV": 0.25, "onset_of_direct_absorption_at_10_per_μm_eV": 3.85, "direct_absorption_at_589_nm_per_μm": 0, "efficiency_of_an_ideal_solar_cell_0.5_μm_thick_by_direct_absorption_percent": 1.7}, "structure": {"cell": {"a": 8.983}, "sites": [["Cs", "8c", 0.25, 0.25, 0.25], ["Pb", "4a", 0, 0, 0], ["Cu", "4b", 0.5, 0.5, 0.5], ["F", "24e", 0.2715, 0, 0]], "relaxed_in": "r²SCAN", "starting_structure": "a calculated one from the Open Quantum Materials Database"}, "ground_state": {"method": "r²SCAN", "program": "dft", "energy_above_hull_meV_per_atom": 29, "magnetic_order": "antiferromagnetic"}, "notes_on_the_results": {"notes": ["Every transition is moved up by 2.68 eV, which makes the least direct gap 3.33 eV, as in HSE06. The band gap in HSE06 is 3.14 eV, and without phonons nothing is absorbed between the two.", "The transition across r²SCAN's least direct gap is forbidden or nearly so: its Kane energy 2|p|²/m is under 0.01 eV. No transition at that point up to 3.0 eV higher has a mean Kane energy of 1 eV.", "Some polarisation reaches 1 per μm at 3.37 eV, and at 3.84 eV all of them do, a spread of 0.46 eV.", "Up to 10 eV, the mean ε₂, smoothed by 0.1 eV, has 6 peaks, of which the lowest in energy and the most prominent are 0.81 at 3.9 eV, 0.94 at 5.1 eV, 2.0 at 8.2 eV and 1.8 at 9.0 eV.", "Sunlight (AM1.5G) offers 1.2 mA/cm² above the band gap of 3.14 eV, of which a film 500 nm thick on a mirror, with no reflection at its front, absorbs 0.6 by direct transitions. With only the radiative loss of a perfect absorber with that gap, a film's efficiency would be 1.7%. That is as uncertain as the absorption near the edge.", "The shift exceeds the gap that it corrects, so the strength of the absorption near the edge is uncertain. Where that absorption is strong, the index is uncertain too, even at long wavelengths. In a magnet one shift for all transitions is crude, and those within an ion's own shell, which colour many such crystals, are missing. Its magnetic order, with its orbitals, has less symmetry than the given structure, and so adds to any difference between polarisations. Domains, or warmth, would average that part out. If p, d or f levels of Pb form a band edge, spin–orbit coupling mixes them, which can brighten a weak or forbidden transition, though not one that parity forbids, and can shrink the spread between polarisations.", "The order of its spins splits polarisations that the given structure makes alike, so the spread of the onsets is unsure, and the birefringence may owe something to that order.", "The remaining notes are on the crystal's structure and ground state.", "In its magnetic order, a distortion strains the crystal by up to 2.8% and shifts atoms by up to 0.09 Å, which is averaged out in the structure that is given.", "Without a U, the gap in r²SCAN of a compound with moments on an open d shell can be several times too narrow."]}, "run_times": {"this_property": ["HSE06 single point with band energies (20 atoms, 32 k-points, bands at 1 k-point, spin-polarised): 17 s on 16 vCPUs (AMD EPYC).", "r²SCAN single point with independent-particle optics (20 atoms, 96 k-points, 48-point k-mesh for the optics, 165 bands, k·p interpolation between the k-points, spin-polarised): 57 s on 16 vCPUs (Intel Xeon).", "r²SCAN single point with independent-particle optics (20 atoms, 96 k-points, 1 k-point for the optics, 28 empty bands, spin-polarised): 19 s on 16 vCPUs (Intel Xeon).", "Together these used 25 vCPU-minutes."]}}